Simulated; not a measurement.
{"formula": "LiVO2(TeO3)", "space_group": "P2_12_12_1", "property": "point defect", "of": {"defect": "Mo on V's site"}, "method": {"name": "r²SCAN supercell at one k-point, searched from several starting structures in PBEsol, relaxed in VASP, given its energies by single points in our DFT code, corrected for its size, and set against HSE06's band edges", "program": "VASP 6.6.1 for the supercells' structures, with our DFT code for their energies, our DFT code for the band edges and the permittivity, and pydefect 0.10.1 for the correction", "known_error": "Twenty donors' levels were 0.15 eV from measured ones on average, but the seven deeper than 0.1 eV were 0.4 off and the worst 1.4; formation energies were 0.5 eV off for Schottky and Frenkel pairs, nearly all in halides, and a like calculation of neutral oxygen vacancies was 0.8 eV off. All those tests but the oxygen vacancies' had VASP's energies for the supercells, and not our DFT code's. The cells weren't relaxed again in our DFT code, which would usually change the energies only slightly. A capture's relaxation and emission peak are more sensitive to that."}, "notes": ["Charges from +1 to −1 were calculated, in a supercell of 64 atoms whose images lie 9.8 Å apart. There, at one mean-value k-point, away from Γ, VASP relaxed ten defect structures with PBEsol, and then, with r²SCAN, the best at each charge that the defect held. A relaxation stops, often at its first step in the second functional, once it is predicted to gain under 4 meV more in the first or 8 meV in the second, and that gain is counted. One that runs out of steps may have up to 50 meV left. The size correction (after Kumagai and Oba) uses a static permittivity of 11 to 21 by axis.", "Only the nearest neighbours are listed, so longer bonds may be left out. In such a compound of V, HSE06's gap may be too wide as well as too narrow, and the levels' depths err with it. The edges' error also passes into the formation energies of charged states, and of those with a shallow or localised carrier.", "The remaining notes are on the crystal's structure and ground state.", "In a chromate or an alkali metal's vanadate, the gap in r²SCAN can be too wide, as four were by 15 to 23% in our tests."], "caution": "Some of these results are doubtful; see the notes after them.", "structure": {"cell": {"a": 5.132, "b": 8.331, "c": 9.577}, "sites": [["Li", "4a", 0.037, 0.1195, 0.0262], ["V", "4a", 0.0419, 0.4767, 0.1482], ["Te", "4a", 0.037, 0.1845, 0.6466], ["O", "4a", 0.1589, 0.508, 0.3094], ["O", "4a", 0.1647, 0.0238, 0.5312], ["O", "4a", 0.1843, 0.6758, 0.0811], ["O", "4a", 0.2156, 0.1006, 0.8077], ["O", "4a", 0.2124, 0.3244, 0.0897]], "relaxed_in": "r²SCAN", "starting_structure": "a calculated one from the Materials Project"}, "values": {"host_band_gap_eV": 4.02, "stable_charges": [1, 0], "further_charges_may_be_stable": true, "transition_levels": [{"charges": "+1/0", "above_valence_band_eV": 2.52, "below_conduction_band_eV": 1.5, "kind": "electron localised at the defect"}], "formation_energy_with_fermi_level_at_valence_band_top_eV": {"+1": -2.09, "0": 0.44}, "formation_energy_with_fermi_level_in_mid_gap_eV": -0.08, "growth_for_these_energies": {"favours_the_defect": "most", "chemical_potentials_from_elements_at_0_K_eV": {"Mo": -3.84, "V": -5.01}, "in_equilibrium_with": ["solid TeO₂ from the Materials Project", "solid Li₂MoO₄ from the Materials Project", "solid VO(TeO₃) from the Materials Project"]}, "unpaired_electrons": {"+1": 0, "0": 1}, "capture_of_a_carrier": {"charge_before": 0, "captures": "hole", "zero_phonon_line_eV": 2.52, "relaxation_energy_eV": 0.89, "mean_phonon_energy_meV": 67, "huang_rhys_factor": null, "classical_barrier_to_nonradiative_capture_eV": 0.74, "emission_peak_if_radiative_eV": 1.63, "emission_width_at_300_K_eV": 0.62}}, "ground_state": {"method": "r²SCAN", "program": "our DFT code", "energy_above_hull_meV_per_atom": 0, "magnetic_order": "none"}, "notes_on_the_results": {"notes": ["Aligned by the mean electrostatic potential, HSE06's valence-band top lies 0.52 eV below r²SCAN's, and its conduction-band bottom 0.55 eV above r²SCAN's, whose gap is 2.95 eV with the supercell's settings. These values leave out spin–orbit coupling, which hardly changes the ground state's gap. Unless it is said below, a deep level stays put while those edges move, so its depth changes by that edge's shift.", "The formation energies and levels are from single points in our DFT code with r²SCAN, at the same k-point, on the structures that VASP relaxed: the perfect cell's and the defect's at a charge of +1, and also as the trapped electron distorts it. The elements' energies are our DFT code's too, as the chemical potentials are. The structures, the spins, the orbitals that decide which states count and the relaxation that follows a capture are VASP's. So are r²SCAN's own gap and band edges above, and the energy by which the perfect crystal traps a carrier, which therefore compares only roughly with the energies here.", "At the level (+1/0) the electron is localised on a single V (one with 5 O neighbours). Its energy is taken from the orbital that it fills, in the distorted cell with that orbital empty, since r²SCAN would spread it out, and moves with the conduction-band bottom from r²SCAN to HSE06. It isn't known whether the defect can turn negative, since no starting structure put a second electron into the first one's distortion.", "At a charge of +1, it has 5 O at 1.73 to 2.07 Å, where V had 5 O at 1.64 to 2.06 Å. At a charge of 0 the defect has the localised electron. 82% of its orbital is on one V, with 6% on one O nearby. The V's 5 bonds to O, of 1.65 to 2.03 Å, change by between −0.08 and +0.23 Å. Another bond of 2.38 Å, between one O and one Te, shortens by 0.43 Å. Farther out, one Te at 3.39 Å moves most, by 0.29 Å.", "At a charge of 0 the defect can capture a hole from the valence-band top, which frees 2.52 eV. The atoms then move, by 3.9 amu^½ Å in mass-weighted distance, and give 0.89 eV to phonons, so the emission peaks at 1.63 eV. Of that relaxation, 0.33 eV is the correction for the cell's size, mostly for the ions' polarisation beyond it. The motion and its forces are only those within the cell. By the forces that set off that motion, the phonons' mean energy is 67 meV, and so the Huang–Rhys factor is 13. That makes the band 0.58 eV wide at half its height in the cold, and 0.62 eV at 300 K. The two states' parabolas cross 0.74 eV up, which is the classical barrier to capture without light. Any error in HSE06's gap passes into these energies. Stiff modes rule the phonons' mean energy, and far softer ones the atoms' motion, so that Huang–Rhys factor can't be trusted. This isn't the light of a transition within Mo's own d or f shells, which wasn't calculated. The hole is taken from its band's edge, though by this method it first traps itself in this crystal, by 0.71 eV, which would lower the zero-phonon line by as much. In our tests in GaN, this method's emission peaks were 0.15 to 0.9 eV too low.", "Where Mo has a partly filled d or f shell, its levels are less sure, since r²SCAN misplaces such a shell. At a charge of −1 the extra electrons spread widely from each of the search's usual starting structures that settled in PBEsol, whose conduction band lies too low. A DX centre isn't ruled out.", "By this method an electron also traps itself in the perfect crystal, by 1.10 eV, so no more than the rest of its depth binds it to the defect.", "O₂ is taken as no richer than at 1000 K and 1 bar, and all else is at 0 K. With the Fermi level less than 2.09 eV above the valence-band top its energy is below zero, so it would form until it had pushed the Fermi level back.", "The remaining notes are on the crystal's structure and ground state.", "Learned potentials relaxed some other structures of this formula and put them higher, and DFT didn't calculate them, so one may still be lower."]}, "run_times": {"this_property": ["Our DFT code, r²SCAN single point (32 atoms, 24 k-points): 14 s on 4 vCPUs (Intel Xeon).", "Our DFT code, HSE06 single point (32 atoms, 45 k-points): 3.2 min on 16 vCPUs (Intel Xeon).", "Our DFT code, r²SCAN single point with band energies (32 atoms, 54 k-points, bands at 4 k-points): 7 s on 16 vCPUs (AMD EPYC).", "Our DFT code, r²SCAN DFPT Γ-point phonons, permittivity and Born charges with their ground state (32 atoms, 24 k-points, further k-points of its own for the field's response): 2.3 min on 16 vCPUs (Intel Xeon).", "pydefect, finite-size charge corrections, 18 runs: 2 to 4 s each on 4 vCPUs (AMD EPYC), summing to 52 s.", "Our DFT code, r²SCAN single point, 3 runs (64 atoms, 1 k-point): from 15 s to 43 s (charged cell) on 4 vCPUs (Intel Xeon), summing to 86 s.", "Our DFT code, r²SCAN single point with band energies (32 atoms, 54 k-points, bands at 12 k-points): 77 s on 4 vCPUs (Intel Xeon).", "Its runs, timed or not, include those on the perfect crystal, and any on an element, but not those behind its hull of competing phases."]}}